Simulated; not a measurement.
{"formula": "Sc3Pd12Zn", "space_group": "P4/mmm", "property": "orbital make-up of the electronic states", "method": {"name": "r²SCAN, with Löwdin's projections of the states", "program": "our DFT code", "known_error": "In our tests on 61 crystals, our DFT code and VASP agreed within 0.05 eV on a centre and 1 point on a share nine times in ten, but another choice of orbitals often changes a share by 10 to 60% of itself, and typically moves a centre by 0.1 eV, or by 0.3 for an early metal's d and 0.7 for a metal's p."}, "notes": ["Our DFT code projects the states on free atoms' orbitals, made orthogonal by Löwdin's method, and our own script averages over energy, so counts and shares are approximate.", "A shell's centre is the mean energy of the middle 80% of its filled states, over all its element's atoms, and its marks are the means around their 10% and 90% points. Its count includes its share of the bonds, so a formally empty shell has one too.", "In our tests against measurement (in arXiv:1505.05245 and arXiv:2007.11150), r²SCAN put the d states of Zn and Cd 1.6 to 3.2 eV too high.", "Energies are from the Fermi level, and states are counted down to −12 eV, or −17 for Sc 3d and Zn 3d. A shell may have gaps between its marks, so its centre is a mean and needn't be a level. Weight in a distant band can pull a mark far out, and the centre too.", "Densities of states are of both spins, and are converged to about 5%, except beside narrow peaks and in dips. Those at the Fermi level are averaged over about 0.1 eV, so beside a steep edge they take in its tail.", "The rest of the states lies in shells that aren't named, such as most elements' outer s, or in no orbital, as between the atoms. Most metals' empty p shells aren't projected on, so their neighbours' counts and shares take in part of that weight.", "The d shell of Sc is wide enough to take in part of the neighbours' states, so its weight in the filled states and at the Fermi level can be too high."], "structure": {"cell": {"a": 3.957, "c": 15.745}, "sites": [["Sc", "1a", 0, 0, 0], ["Sc", "2g", 0, 0, 0.2548], ["Pd", "1c", 0.5, 0.5, 0], ["Pd", "1d", 0.5, 0.5, 0.5], ["Pd", "2h", 0.5, 0.5, 0.2525], ["Pd", "4i", 0, 0.5, 0.1265], ["Pd", "4i", 0, 0.5, 0.3796], ["Zn", "1b", 0, 0, 0.5]], "relaxed_in": "r²SCAN", "starting_structure": "a calculated one from the Alexandria database"}, "values": {"filled_shells": {"Sc 3d": {"electrons_per_atom": 1.7, "centre_eV": -2.59, "lower_mark_eV": -4.5, "upper_mark_eV": -0.4}, "Pd 4d": {"electrons_per_atom": 9.4, "centre_eV": -2.69, "lower_mark_eV": -4.4, "upper_mark_eV": -0.9}, "Zn 3d": {"electrons_per_atom": 10.0, "centre_eV": -6.86, "lower_mark_eV": -6.9, "upper_mark_eV": -6.3}}, "states_at_the_fermi_level_per_eV_per_atom": 0.71, "mean_states_per_eV_per_atom_in_ranges_from_the_fermi_level": {"−1.5 to 0 eV": 1.12, "−0.3 to 0 eV": 1.0, "0 to 0.3 eV": 0.48, "0 to 1.5 eV": 0.21}, "shares_at_the_fermi_level_percent": {"Pd 4d": 69, "Sc 3d": 10, "the rest": 21}, "states_at_the_fermi_level_per_eV_per_atom_of_its_element": {"Sc 3d": 0.4, "Pd 4d": 0.66, "Zn 3d": 0.014}}, "ground_state": {"method": "r²SCAN", "program": "our DFT code", "energy_above_hull_meV_per_atom": 17, "magnetic_order": "none"}, "notes_on_the_results": {"notes": ["Within 1.5 eV of the Fermi level the density of states, per eV and atom and averaged over about 0.1 eV, is highest (2.01) at the lower end of that range. Within 1.5 eV of the Fermi level it is lowest (0.094) at +1.35 eV."]}, "run_times": {"this_property": ["Our DFT code, r²SCAN single point with density of states (16 atoms, 243 k-points, 1,445-point k-mesh for the density of states): 49 s on 16 vCPUs (Intel Xeon)."]}}